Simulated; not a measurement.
{"formula": "Sr2Pd6P3", "space_group": "P-62m", "property": "relaxed structure and formation energy", "method": {"name": "r²SCAN", "program": "dft", "known_error": "On compounds other than oxides and halides in our tests, it missed measured formation enthalpies by 0.06 eV per atom and volumes by 1.6% on average. Its competing phases and elements may have used any of our builds. Put on one zero, their energies agreed within 0.13 meV per atom in nine of ten, but about one magnetic run in fifty ended in another state."}, "notes": ["A learned potential took the relaxation's first steps, and DFT finished it. No distortion of lower symmetry was looked for, except any that an order of spins or orbitals brings, so the crystal may be unstable against one.", "The hull is built from a list of measured and predicted phases of these elements, in the same method. Most of those were relaxed by a learned potential and then loosely by DFT, which in a few left the potential's cell as it was.", "In our tests the cohesive energies of 22 transition metals missed by 0.4 eV per atom on average, and a compound carries its elements' errors in proportion.", "The states at the Fermi level are averaged over about 0.1 eV.", "A label such as Pd1 counts that element's sites, in the structure's order.", "The formation energy is relative to fcc Sr (ferromagnetic in r²SCAN, unlike the real metal; the moments lower that metal by about 8 meV per Sr atom), fcc Pd (ferromagnetic in r²SCAN, unlike the real metal; the moments lower that metal by about 10 meV per Pd atom) and black P (measured enthalpies usually start from red P or else from white P, which lies higher).", "Our list of phases has no other structure of this formula, so none was compared."], "structure": {"cell": {"a": 7.333, "c": 4.289}, "sites": [["Sr", "2c", "1/3", "2/3", 0], ["Pd", "3f", 0.2123, 0, 0], ["Pd", "3g", 0.6986, 0, 0.5], ["P", "3g", 0.3592, 0, 0.5]], "relaxed_in": "r²SCAN", "before_relaxation": {"source": "a calculated one from the Alexandria database", "space_group": "P-62m", "cell": {"a": 7.391, "c": 4.303}, "sites": [["Sr", "2c", "1/3", "2/3", 0], ["Pd", "3f", 0.2127, 0, 0], ["Pd", "3g", 0.6967, 0, 0.5], ["P", "3g", 0.3592, 0, 0.5]]}}, "values": {"formation_energy_eV_per_atom": -0.824, "energy_above_hull_meV_per_atom": 49, "cohesive_energy_eV_per_atom": 4.31, "band_gap_eV": 0.0, "states_at_fermi_level_per_eV_per_atom": 0.23, "unenhanced_sommerfeld_coefficient_mJ_per_K2_per_mol_of_atoms": 0.54, "density_g_per_cm3": 7.54, "volume_Å3_per_atom": 18.16, "magnetic_order": "none", "dimensions_of_bonding": 3, "is_polar": false, "nearest_neighbours_Å": {"Pd–P": 2.4, "Sr–Pd": 2.99}, "neighbours": {"Sr": "9 Pd (3 at 2.99 and 6 at 3.35 Å) and 6 P at 3.19 Å [SrP₆ trigonal prism]", "Pd1": "2 P at 2.40 Å (127° apart), 6 Pd (2 at 2.70 and 4 at 2.91 Å) and 2 Sr at 2.99 Å", "Pd2": "3 P (2 at 2.45 and 1 at 2.49 Å), 4 Pd at 2.91 Å and 4 Sr at 3.35 Å [PdP₃ trigonal plane]", "P": "5 Pd (2 at 2.40, 2 at 2.45 and 1 at 2.49 Å) and 4 Sr at 3.19 Å"}, "lowest_mixture_of_other_formulas": [{"formula": "Sr2Pd4P3", "space_group": "I-4m2", "share_of_atoms": 0.491, "formation_energy_eV_per_atom": -0.967, "structure_is_by_analogy": true}, {"formula": "SrPd6P2", "space_group": "Pa-3", "share_of_atoms": 0.327, "formation_energy_eV_per_atom": -0.739, "structure_is_by_analogy": true}, {"formula": "SrPd3P", "space_group": "I4_1md", "share_of_atoms": 0.182, "formation_energy_eV_per_atom": -0.86, "structure_is_from": "OQMD"}], "energy_above_that_mixture_meV_per_atom": 49}, "notes_on_the_results": {"notes": ["Through its 6 P, Sr shares faces with 2 Sr, edges with 3 Sr and 9 Pd, and corners with 6 Sr (Sr–P–Sr 142°) and 12 Pd. Through its 2 P, Pd1 shares edges with 2 Sr, and corners with 4 Sr and 8 Pd (Pd–P–Pd 74 to 127°). Through its 3 P, Pd2 shares edges with 4 Sr, and corners with 4 Sr and 12 Pd (Pd–P–Pd 74 to 129°).", "The relaxed crystal is itself among the listed phases, one from Alexandria.", "No lower state came from starting with parallel spins."]}, "run_times": {"relaxation_and_ground_state": ["The learned potential PET-MAD, first guess at the structure, which DFT may not use (11 atoms): 16 s on 4 vCPUs (AMD EPYC).", "r²SCAN single point, 5 runs (11 atoms): from 13 s (200 k-points, light settings) to 28 s (588 k-points) on 4 vCPUs (AMD EPYC), summing to 96 s.", "r²SCAN relaxation (11 atoms, 225 k-points, 5 steps): 12 s on 16 vCPUs (AMD EPYC).", "r²SCAN single point with band energies (11 atoms, 243 k-points, bands at 116 k-points): 15 s on 16 vCPUs (AMD EPYC).", "Together these used 15 vCPU-minutes."]}}